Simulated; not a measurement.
{"material": "amorphous SiO₂/largely crystalline HfO₂ with an oxide layer of 50% Lu and 50% Mo", "family": "dipole layers between amorphous silica and largely crystalline hafnia", "design": {"dopant": "Lu", "codopant": "Mo", "share": 50}, "added_cations_1e14_per_cm2": {"Lu": 3.63, "Mo": 3.63}, "method": "Learned potentials made this structure. NEP89 quenched the two films, and PET-MAD relaxed them, and then, with every mass set to 25 u, melted the middle of the stack at 5000 K, held it at 3200 K for 4.5 ps, cooled it to 1400 K in 9 ps and then to 100 K, and relaxed it. r²SCAN at 500 eV (PAW, Γ point, dipole correction) then relaxed it for up to 12 steps, towards 0.12 eV/Å. Atoms tagged 0 stayed where the potentials put them, and those tagged 2 moved as one body. The undoped stacks' and crystalline oxides' values were calculated beforehand in the DFT code, with the same PAW files. A threshold shift is the vacuum step of a blank, which is the same stack with a layer of HfO₂, less this stack's.", "check_against_measurements": "This method missed its check: for six elements, differences between mean shifts were 0.32 V off, where 0.25 was allowed and predicting no change gives 0.44. That supports a large change's direction, and not its size. The other quantities are unchecked. No measured shift was compared for Lu. No measured shift was compared for Mo.", "limits": "There is no silicon channel, gate metal or fixed charge, and the layer was put at the interface by hand. The potentials have no explicit long-range electrostatics. PET-MAD's energies favour large dipoles more than r²SCAN's do, so it probably exaggerates differences between layers. The slab's free faces can set its gap. The melt's height is fixed by an assumed volume for each oxide, which the added thickness mostly repeats.", "note": "This is one small glass. Its step scatters from glass to glass by 0.6 to 1.2 V, depending on the layer, so only the mean of many is a prediction. A state's shares are as the DFT code divides it among the atoms, and another division would give other shares.", "zero_of_the_shifts": "The blank only adds HfO₂ to HfO₂, which should shift nothing, yet its vacuum step lies 0.26 ± 0.05 V from that of the stack with no layer, for an unknown cause. So the zero of these shifts is unsure by about that much, and those from the blank were mostly more negative than the measured ones. This layer's mean shift is negative from the blank and positive from the stack with no layer, so the calculation doesn't show which way it moves a threshold.", "threshold_shift_of_all_cells_V": {"mean": -0.122, "standard_error": 0.081, "cells": 127, "mean_from_the_stack_with_no_layer": 0.147}, "r2SCAN": {"vacuum_step_hafnia_less_silica_eV": -1.839, "slab_gap_eV": 3.015, "highest_filled_state_shares": {"O": 0.91, "Si": 0.04, "Hf": 0.0, "Mo": 0.0, "Lu": 0.05}, "lowest_empty_state_shares": {"O": 0.39, "Si": 0.0, "Hf": 0.03, "Mo": 0.57, "Lu": 0.01}, "threshold_shift_V": 0.338, "largest_force_left_eV_per_angstrom": 0.094, "dopants": {"Lu": {"effective_coordination_number": 5.14, "oxygen_bond_angstrom": 2.187, "share_of_its_oxygens_on_Si": 0.3, "share_of_its_oxygens_on_Hf": 0.5}, "Mo": {"effective_coordination_number": 3.96, "oxygen_bond_angstrom": 1.79, "share_of_its_oxygens_on_Si": 0.06, "share_of_its_oxygens_on_Hf": 0.47}}, "Si_O_Si_bridges": 42, "oxygens_on_one_Si": 11, "O_O_bonds": 0}, "structure_from_the_learned_potentials": {"cell_angstrom": [10.5, 10.5, 30.0], "elements": "O Si O O O O Si O O O Si O O O Si O O Si O Si O Si O O O Si O Si Si O Si Si O O O O Si O O O O O Si O O O O O Si Si Si Si O O O O O O O O Si O O Si Si Si O O Si O Si O O Hf O Hf Hf Hf Hf O Hf O Hf Hf O O Hf O Hf O Hf O Hf O O Hf O O O Hf O Hf O O O O O O O O O O Hf O O O O O O O O O O O Hf Hf Hf O Hf O O Hf O O O O Hf O Hf O Hf O O O Mo O O O O O O O O O O Lu O O O O O Mo O Mo Lu Mo Lu O O Lu", "tags": "01010000100110100100010101110100001000111101111011010101101111101001001111221122122112121211222211111221222112212122211112221221111212111222212111111111111111111111111111", "positions_angstrom": [[2.121, 7.28, 5.258], [6.569, 9.165, 9.858], [10.264, 1.556, 7.993], [7.596, 2.994, 14.133], [2.691, 8.242, 7.747], [8.355, 8.876, 6.812], [4.831, 10.38, 6.142], [0.05, 10.174, 6.032], [5.135, 1.249, 11.61], [6.27, 8.581, 8.38], [0.687, 0.964, 6.769], [0.458, 2.796, 12.437], [1.485, 2.576, 9.899], [10.127, 7.461, 5.629], [0.982, 6.468, 11.166], [0.096, 8.623, 8.045], [5.405, 4.219, 6.408], [5.927, 5.015, 10.019], [1.073, 3.748, 7.598], [0.381, 2.865, 8.752], [3.674, 9.359, 5.563], [8.437, 3.754, 10.587], [3.021, 3.514, 5.735], [7.874, 8.414, 10.462], [0.8, 4.905, 5.274], [6.277, 3.903, 14.27], [6.577, 5.414, 13.792], [5.714, 2.56, 16.749], [0.868, 6.426, 5.842], [7.39, 4.521, 9.62], [1.425, 3.586, 6.022], [3.498, 0.993, 8.364], [4.831, 1.484, 5.668], [4.603, 10.494, 7.734], [6.971, 0.237, 9.969], [6.742, 6.724, 6.651], [9.913, 8.779, 6.583], [4.023, 2.496, 7.966], [3.373, 0.598, 9.9], [1.403, 4.909, 11.145], [7.347, 0.303, 12.747], [8.744, 4.526, 11.933], [6.857, 8.356, 6.894], [5.063, 3.788, 10.658], [1.63, 7.168, 12.466], [9.664, 3.526, 9.568], [6.057, 6.141, 11.182], [1.055, 6.288, 7.46], [4.559, 2.867, 11.87], [6.495, 6.593, 12.677], [1.317, 7.613, 8.35], [8.935, 7.983, 11.637], [0.813, 2.128, 5.619], [9.877, 6.769, 11.084], [2.126, 0.716, 7.512], [2.918, 9.891, 12.157], [2.985, 2.839, 11.938], [6.137, 9.443, 5.898], [7.653, 2.393, 11.079], [1.591, 7.244, 9.873], [4.059, 10.341, 11.144], [1.05, 3.122, 16.655], [5.126, 3.285, 13.306], [5.452, 5.758, 7.021], [6.947, 1.008, 11.394], [3.242, 7.932, 6.23], [4.287, 6.706, 6.414], [5.153, 9.198, 10.74], [4.372, 2.923, 6.423], [5.309, 5.519, 8.628], [1.519, 3.286, 11.376], [7.874, 7.429, 12.77], [4.262, 4.565, 21.089], [0.748, 0.571, 19.429], [2.565, 3.444, 22.721], [4.316, 4.858, 23.207], [4.176, 5.891, 19.39], [9.547, 3.249, 20.584], [4.315, 10.105, 23.22], [6.07, 5.97, 22.927], [6.059, 9.067, 20.571], [9.564, 3.44, 22.725], [0.815, 4.855, 23.207], [2.764, 8.686, 20.63], [9.43, 10.005, 19.157], [2.565, 0.718, 22.924], [9.312, 8.663, 20.608], [4.314, 8.731, 24.692], [1.3, 8.989, 13.127], [7.811, 3.482, 24.68], [4.031, 0.91, 18.625], [0.034, 8.021, 14.713], [9.566, 2.189, 24.309], [2.565, 8.692, 22.737], [4.312, 3.486, 24.678], [0.816, 10.104, 23.22], [8.882, 3.714, 16.697], [2.301, 1.859, 19.027], [4.497, 2.178, 20.217], [0.848, 5.67, 19.224], [7.769, 2.154, 20.425], [7.817, 4.856, 23.21], [0.815, 6.29, 24.738], [7.791, 10.001, 21.153], [4.316, 1.047, 24.737], [6.062, 3.446, 22.723], [6.063, 8.693, 22.737], [0.866, 4.556, 21.034], [7.895, 4.642, 21.055], [0.816, 1.046, 24.739], [0.818, 3.484, 24.678], [4.634, 7.718, 20.094], [2.566, 7.437, 24.316], [6.536, 2.481, 18.181], [7.821, 6.29, 24.74], [9.565, 0.713, 22.929], [6.068, 0.718, 22.926], [5.177, 7.456, 13.162], [1.276, 8.336, 16.901], [0.715, 1.973, 20.92], [2.284, 6.882, 19.987], [9.567, 5.968, 22.922], [9.564, 8.689, 22.735], [4.315, 6.291, 24.736], [6.134, 3.454, 20.48], [7.814, 10.103, 23.222], [6.066, 2.194, 24.308], [7.508, 7.711, 20.055], [2.575, 3.14, 20.599], [8.478, 0.868, 16.886], [0.756, 0.506, 17.258], [2.566, 2.194, 24.306], [4.286, 9.986, 21.155], [2.564, 5.97, 22.922], [2.58, 4.436, 19.033], [2.566, 9.926, 19.101], [7.842, 0.884, 18.773], [7.816, 1.044, 24.742], [9.567, 7.436, 24.316], [0.816, 8.731, 24.692], [6.067, 7.439, 24.318], [3.51, 5.629, 14.924], [7.811, 8.73, 24.694], [9.994, 7.072, 19.67], [10.474, 6.752, 15.97], [9.651, 4.558, 19.073], [2.85, 8.445, 14.7], [3.46, 10.432, 16.756], [4.157, 2.54, 17.279], [5.309, 7.709, 15.912], [10.006, 9.084, 12.198], [1.322, 10.423, 14.674], [5.991, 10.38, 18.99], [10.319, 5.384, 14.863], [9.017, 6.816, 16.938], [9.594, 3.753, 13.635], [0.803, 9.593, 20.995], [5.784, 3.934, 15.833], [9.782, 1.864, 14.96], [6.026, 1.318, 15.796], [6.065, 5.03, 19.221], [9.939, 2.38, 16.713], [1.144, 5.817, 17.165], [1.818, 9.916, 16.306], [2.948, 4.411, 16.734], [4.2, 7.259, 14.729], [8.038, 5.939, 19.022], [4.02, 5.968, 17.522], [9.774, 2.011, 18.772], [7.758, 0.933, 14.751]]}, "structure_after_r2SCAN": {"cell_angstrom": [10.5, 10.5, 30.0], "elements": "O Si O O O O Si O O O Si O O O Si O O Si O Si O Si O O O Si O Si Si O Si Si O O O O Si O O O O O Si O O O O O Si Si Si Si O O O O O O O O Si O O Si Si Si O O Si O Si O O Hf O Hf Hf Hf Hf O Hf O Hf Hf O O Hf O Hf O Hf O Hf O O Hf O O O Hf O Hf O O O O O O O O O O Hf O O O O O O O O O O O Hf Hf Hf O Hf O O Hf O O O O Hf O Hf O Hf O O O Mo O O O O O O O O O O Lu O O O O O Mo O Mo Lu Mo Lu O O Lu", "tags": "01010000100110100100010101110100001000111101111011010101101111101001001111221122122112121211222211111221222112212122211112221221111212111222212111111111111111111111111111", "positions_angstrom": [[2.121, 7.28, 5.258], [6.609, 9.179, 9.838], [10.264, 1.556, 7.993], [7.65, 3.014, 14.08], [2.691, 8.242, 7.747], [8.355, 8.876, 6.812], [4.831, 10.38, 6.142], [0.05, 10.174, 6.032], [5.177, 1.264, 11.576], [6.27, 8.581, 8.38], [0.687, 0.964, 6.769], [0.48, 2.808, 12.404], [1.499, 2.576, 9.885], [10.127, 7.461, 5.629], [1.025, 6.473, 11.159], [0.096, 8.623, 8.045], [5.405, 4.219, 6.408], [5.952, 5.025, 10.003], [1.073, 3.748, 7.598], [0.381, 2.865, 8.752], [3.674, 9.359, 5.563], [8.453, 3.78, 10.573], [3.021, 3.514, 5.735], [7.919, 8.421, 10.418], [0.8, 4.905, 5.274], [6.335, 3.928, 14.211], [6.624, 5.446, 13.759], [5.78, 2.595, 16.674], [0.868, 6.426, 5.842], [7.415, 4.541, 9.597], [1.425, 3.586, 6.022], [3.498, 0.993, 8.364], [4.831, 1.484, 5.668], [4.603, 10.494, 7.734], [7.014, 0.254, 9.921], [6.742, 6.724, 6.651], [9.913, 8.779, 6.583], [4.023, 2.496, 7.966], [3.389, 0.601, 9.901], [1.452, 4.917, 11.134], [7.402, 0.312, 12.684], [8.751, 4.551, 11.921], [6.857, 8.356, 6.894], [5.087, 3.798, 10.631], [1.673, 7.183, 12.456], [9.687, 3.55, 9.569], [6.092, 6.153, 11.16], [1.055, 6.288, 7.46], [4.593, 2.878, 11.839], [6.553, 6.616, 12.638], [1.317, 7.613, 8.35], [8.986, 7.992, 11.587], [0.813, 2.128, 5.619], [9.92, 6.763, 11.062], [2.126, 0.716, 7.512], [2.985, 9.9, 12.152], [3.019, 2.843, 11.926], [6.137, 9.443, 5.898], [7.664, 2.421, 11.05], [1.622, 7.254, 9.868], [4.109, 10.355, 11.129], [1.134, 3.145, 16.548], [5.179, 3.304, 13.263], [5.452, 5.758, 7.021], [6.98, 1.024, 11.345], [3.242, 7.932, 6.23], [4.287, 6.706, 6.414], [5.207, 9.221, 10.732], [4.372, 2.923, 6.423], [5.309, 5.519, 8.628], [1.556, 3.293, 11.355], [7.937, 7.441, 12.731], [4.328, 4.647, 20.979], [0.823, 0.642, 19.32], [2.632, 3.538, 22.604], [4.382, 4.952, 23.089], [4.239, 5.964, 19.288], [9.628, 3.337, 20.469], [4.381, 10.2, 23.103], [6.136, 6.064, 22.809], [6.127, 9.14, 20.455], [9.63, 3.535, 22.608], [0.881, 4.95, 23.089], [2.835, 8.753, 20.515], [9.509, 10.074, 19.048], [2.631, 0.812, 22.807], [9.385, 8.748, 20.498], [4.38, 8.826, 24.575], [1.333, 9.021, 13.074], [7.878, 3.577, 24.562], [4.109, 0.938, 18.538], [0.068, 8.116, 14.646], [9.632, 2.284, 24.191], [2.631, 8.786, 22.619], [4.378, 3.58, 24.56], [0.883, 10.198, 23.103], [8.972, 3.749, 16.526], [2.396, 1.904, 18.948], [4.58, 2.263, 20.113], [0.92, 5.747, 19.115], [7.85, 2.247, 20.332], [7.884, 4.95, 23.093], [0.881, 6.384, 24.62], [7.854, 10.096, 21.03], [4.382, 1.141, 24.62], [6.129, 3.54, 22.605], [6.129, 8.788, 22.62], [0.928, 4.646, 20.921], [7.979, 4.742, 20.941], [0.882, 1.14, 24.621], [0.884, 3.579, 24.56], [4.7, 7.803, 19.967], [2.632, 7.531, 24.199], [6.616, 2.544, 18.093], [7.887, 6.384, 24.623], [9.631, 0.807, 22.812], [6.134, 0.813, 22.809], [5.263, 7.519, 13.128], [1.334, 8.359, 16.833], [0.782, 2.057, 20.809], [2.362, 6.946, 19.883], [9.633, 6.062, 22.805], [9.63, 8.784, 22.618], [4.382, 6.385, 24.619], [6.207, 3.532, 20.368], [7.88, 10.198, 23.105], [6.132, 2.288, 24.19], [7.583, 7.811, 19.931], [2.655, 3.21, 20.489], [8.554, 0.914, 16.809], [0.838, 0.544, 17.163], [2.632, 2.289, 24.189], [4.349, 10.074, 21.028], [2.63, 6.064, 22.804], [2.638, 4.49, 18.926], [2.619, 9.966, 18.981], [7.916, 0.952, 18.691], [7.882, 1.139, 24.625], [9.633, 7.53, 24.199], [0.882, 8.826, 24.575], [6.134, 7.533, 24.2], [3.558, 5.653, 14.822], [7.877, 8.824, 24.576], [10.067, 7.133, 19.614], [10.546, 6.832, 15.895], [9.731, 4.622, 18.94], [2.871, 8.468, 14.661], [3.541, 10.46, 16.664], [4.224, 2.563, 17.2], [5.273, 7.704, 15.899], [10.056, 9.105, 12.121], [1.413, 10.478, 14.6], [6.063, 10.448, 18.881], [10.405, 5.482, 14.761], [9.088, 6.882, 16.864], [9.65, 3.8, 13.622], [0.875, 9.684, 20.893], [5.842, 3.967, 15.769], [9.861, 1.862, 14.865], [6.087, 1.347, 15.735], [6.137, 5.109, 19.128], [10.021, 2.407, 16.611], [1.213, 5.86, 17.058], [1.901, 9.936, 16.22], [3.005, 4.433, 16.631], [4.229, 7.288, 14.65], [8.114, 6.014, 18.931], [4.085, 5.988, 17.428], [9.843, 2.082, 18.66], [7.827, 0.951, 14.69]]}, "run_times": ["melt and quench of 2 cells with the learned potential PET-MAD, 64 runs (170 atoms): 2,502 to 6,261 s each on 4 vCPUs (AMD EPYC, Intel Xeon).", "r²SCAN relaxation, 128 runs (170 atoms): 121 to 1,230 s each on 16 vCPUs (AMD EPYC, Intel Xeon).", "HSE06 single point, 4 runs (170 atoms): 420 to 879 s each on 16 vCPUs (AMD EPYC)."]}